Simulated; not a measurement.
{"material": "amorphous Ge₃₆Sb₂₈Se₃₆", "family": "infrared chalcogenide glasses", "design": {"base": "Se", "second": "Ge", "second_percent": 36, "third": "Sb", "third_percent": 28, "fourth": null, "fourth_percent": 0}, "nominal_atomic_percent": {"Ge": 36.0, "Sb": 28.0, "Se": 36.0}, "method": "One cell of this glass, which learned potentials quenched from the melt and DFT then relaxed. One cell's values scatter about the glass's. The melts were cooled under a load, which was chosen to bring six trial glasses near their measured densities. So fast a quench leaves more disorder than a real glass has, and the composition may really crystallise or unmix. VASP then calculated the cells in r²SCAN+rVV10 at one k-point, without spin. A cell counts as relaxed if no force is over 0.15 eV/Å. A learned potential proposes how the ions follow a strain or a field, and directions in which it slides are pinned. That can leave one cell's modulus a fifth too high. The moduli are Voigt's averages, an upper bound. Neighbours are counted within 0.4 Å of the sum of their covalent radii but not across four-membered rings, and their means are over the atoms. The mean bond length averages each kind of bond's median. The formation energy is from the elements' crystals and molecules, whose runs had their own cutoff and k-meshes, with no correction. The electrons' responses are plain r²SCAN's. The spectrum is of independent electrons on a finer mesh, with the empty bands raised by HSE06's shift. Tauc's line is fitted where α is 100,000 to 400,000 per cm. The index is at 1550 nm, from that spectrum alone. The index leaves out the defects' absorption, below the Tauc gap or under 0.25 eV in r²SCAN. A nearly gapless cell's index can be a fifth from the others'.", "check_against_measurements": {"summary": "Against measurements on chalcogenide films and glasses, this method's mean error, and its root-mean-square error in a change, were: density 3% low and 4% (32 cases, and 1 with no value); Young's modulus 14% low and 20% (32 cases); index 7% high and 11% (18 cases); dielectric constant κ 4% high and 24% (8 cases, and 2 with no value); Tauc gap 22% low and 29% (27 cases). Over amorphous materials of all sorts, they were 1% high and 2% for 50 bond lengths, and 1% high and 13% for 53 coordination numbers. Between like materials the Tauc gap did no better than predicting no change. There were too few cases to judge dielectric constant κ. No formation energy or thermal conductivity was compared.", "properties": {"density": {"bar": "met", "least_change_taken_as_resolved": "10%"}, "Young's modulus": {"bar": "missed, with an error in a change of 20%, against a bar of 13% and 44% for predicting no change", "least_change_taken_as_resolved": "22%"}, "refractive index": {"bar": "missed, with an error in a change of 11%, against a bar of 3.5% and 22% for predicting no change", "least_change_taken_as_resolved": "13%"}, "mean bond length": {"bar": "missed, with an error in a change of 2.7% among films, against a bar of 2% and 22% for predicting no change", "least_change_taken_as_resolved": "4%"}, "mean coordination number": {"bar": "missed, with an error in a change of 13% (15% among films), against a bar of 10% and 69% for predicting no change", "least_change_taken_as_resolved": "17%"}}, "failed": {"Tauc gap, between like materials": "an error in a change of 29%, against a bar of 9% and 24% for predicting no change"}}, "atoms_in_the_cell": {"Ge": 36, "Sb": 28, "Se": 36}, "density_g_per_cm3": 5.297, "youngs_modulus_gpa": 33.536, "mean_coordination": 3.04, "mean_bond_length_angstrom": 2.6, "formation_energy_ev_per_atom": -0.051, "bulk_modulus_gpa": 25.585, "shear_modulus_gpa": 13.084, "failures": [], "structure_from_the_learned_potential": {"cubic_cell_side_angstrom": 14.09, "positions_angstrom": {"Ge": [[2.536, 3.987, 11.483], [1.091, 3.29, 0.792], [1.167, 1.971, 11.017], [12.631, 2.899, 4.554], [13.725, 12.381, 8.822], [11.525, 4.804, 8.53], [9.904, 8.967, 6.493], [13.077, 11.182, 3.214], [11.319, 9.666, 2.21], [3.868, 8.95, 6.56], [13.89, 9.485, 12.211], [9.465, 0.17, 12.678], [8.988, 3.77, 5.769], [8.234, 0.152, 7.091], [2.131, 11.925, 4.028], [8.926, 3.636, 10.837], [9.921, 12.451, 4.251], [11.247, 3.129, 6.621], [12.487, 1.212, 13.36], [7.259, 8.862, 9.273], [13.594, 0.453, 1.405], [9.98, 6.794, 8.358], [8.114, 5.311, 9.237], [7.855, 12.442, 8.777], [10.818, 7.986, 10.387], [5.691, 12.283, 9.975], [13.549, 7.023, 12.653], [3.041, 10.312, 8.695], [9.937, 11.63, 9.866], [2.847, 0.035, 10.012], [2.038, 10.233, 11.256], [5.973, 2.282, 4.807], [0.994, 5.978, 10.922], [5.4, 5.536, 6.254], [12.439, 11.346, 13.178], [7.165, 4.141, 7.333]], "Sb": [[11.124, 7.064, 1.641], [4.513, 0.727, 1.449], [12.078, 12.972, 5.803], [2.797, 2.762, 7.083], [2.056, 7.226, 5.56], [0.013, 8.285, 7.394], [2.117, 2.826, 4.267], [1.082, 8.952, 0.881], [6.028, 1.735, 7.453], [7.783, 1.233, 10.851], [6.024, 2.507, 12.752], [0.223, 2.478, 8.396], [8.465, 12.803, 0.67], [13.915, 6.379, 1.128], [13.963, 0.622, 4.131], [4.092, 10.615, 13.116], [3.59, 7.897, 14.043], [3.534, 12.049, 1.569], [8.064, 4.57, 13.224], [5.687, 10.697, 2.93], [3.162, 5.536, 7.644], [10.805, 0.72, 7.691], [5.013, 4.595, 3.786], [7.736, 5.12, 2.606], [5.863, 6.382, 10.142], [11.69, 13.321, 11.417], [4.816, 7.972, 2.573], [11.575, 5.949, 4.217]], "Se": [[0.874, 0.016, 7.548], [4.015, 12.594, 8.248], [10.354, 13.658, 2.229], [13.701, 3.254, 12.78], [1.049, 9.72, 3.462], [8.922, 6.052, 4.85], [2.411, 7.739, 10.267], [11.254, 3.657, 2.792], [0.234, 4.616, 4.721], [7.102, 1.024, 0.989], [4.245, 10.994, 5.147], [12.28, 8.649, 5.504], [9.038, 9.615, 10.974], [7.766, 12.957, 5.1], [6.028, 7.858, 6.238], [10.322, 2.086, 13.855], [4.674, 13.534, 11.721], [5.425, 9.956, 10.535], [11.247, 3.384, 10.438], [1.114, 12.594, 10.94], [6.721, 6.721, 12.539], [8.287, 2.288, 4.035], [13.899, 5.429, 8.766], [10.922, 10.891, 7.751], [3.025, 4.351, 13.793], [11.202, 6.688, 12.337], [12.692, 9.474, 10.111], [7.297, 10.504, 7.48], [4.751, 3.852, 10.478], [0.993, 10.797, 7.23], [10.456, 10.435, 0.05], [13.858, 12.137, 0.978], [1.696, 0.858, 0.503], [7.243, 7.542, 1.791], [4.609, 0.468, 4.046], [9.437, 10.157, 3.645]]}}, "structure_relaxed_by_dft": {"cubic_cell_side_angstrom": 14.061, "positions_angstrom": {"Ge": [[2.544, 4.058, 11.508], [1.046, 3.295, 0.791], [1.273, 1.925, 11.104], [12.719, 2.88, 4.602], [13.728, 12.301, 8.302], [11.577, 4.805, 8.58], [9.807, 8.941, 6.51], [12.972, 11.151, 3.258], [11.23, 9.628, 2.22], [3.984, 8.934, 6.414], [13.6, 9.435, 12.429], [9.403, 0.201, 12.587], [8.995, 3.713, 5.78], [8.272, 0.242, 7.148], [2.162, 11.918, 4.106], [8.852, 3.685, 10.777], [9.87, 12.444, 4.248], [11.276, 3.163, 6.635], [12.389, 1.21, 13.34], [7.22, 8.871, 9.334], [13.45, 0.501, 1.489], [10.031, 6.792, 8.323], [8.112, 5.345, 9.134], [7.92, 12.427, 8.8], [10.767, 7.938, 10.426], [5.738, 12.259, 9.955], [13.435, 6.952, 12.768], [3.186, 10.291, 8.493], [9.963, 11.533, 9.86], [2.898, 13.995, 9.881], [1.788, 10.127, 11.646], [5.972, 2.239, 4.738], [0.982, 6.111, 10.986], [5.417, 5.522, 6.13], [12.286, 11.391, 13.227], [7.128, 4.126, 7.277]], "Sb": [[11.015, 7.036, 1.64], [4.454, 0.749, 1.472], [12.05, 13.034, 5.731], [2.855, 2.848, 7.219], [2.147, 7.198, 5.451], [0.025, 8.329, 7.168], [2.286, 2.754, 4.383], [1.0, 8.906, 0.975], [5.947, 1.746, 7.444], [7.678, 1.287, 10.785], [5.956, 2.579, 12.726], [0.273, 2.342, 8.466], [8.367, 12.829, 0.624], [13.825, 6.31, 1.303], [13.979, 0.557, 4.201], [4.035, 10.546, 13.169], [3.493, 7.832, 14.056], [3.37, 12.08, 1.52], [8.05, 4.63, 13.181], [5.648, 10.761, 2.727], [3.23, 5.646, 7.646], [10.925, 0.751, 7.728], [4.862, 4.512, 3.687], [7.722, 5.039, 2.582], [5.873, 6.419, 10.071], [11.654, 13.275, 11.359], [4.767, 8.009, 2.596], [11.561, 5.937, 4.194]], "Se": [[1.109, 0.042, 7.4], [4.213, 12.653, 8.099], [10.276, 13.628, 2.198], [13.683, 3.225, 12.696], [1.01, 9.706, 3.494], [8.913, 5.976, 4.786], [2.253, 8.103, 10.252], [11.388, 3.651, 2.77], [0.373, 4.576, 4.717], [7.074, 1.088, 1.01], [4.367, 10.971, 5.045], [12.197, 8.702, 5.375], [8.977, 9.584, 11.027], [7.77, 12.938, 5.194], [6.13, 7.815, 6.061], [10.229, 2.132, 13.779], [4.694, 13.516, 11.677], [5.342, 9.949, 10.517], [11.162, 3.304, 10.405], [1.165, 12.254, 10.625], [6.677, 6.763, 12.512], [8.32, 2.233, 4.034], [13.966, 5.396, 8.881], [10.968, 10.704, 7.797], [3.098, 4.3, 13.836], [11.114, 6.541, 12.33], [12.655, 9.389, 10.193], [7.342, 10.458, 7.511], [4.773, 3.842, 10.493], [1.127, 10.733, 6.869], [10.303, 10.453, 0.094], [13.753, 12.14, 1.003], [1.622, 0.857, 0.565], [7.212, 7.495, 1.835], [4.636, 0.343, 4.045], [9.359, 10.143, 3.703]]}}, "run_times": ["melt and quench on a learned NEP in LAMMPS, and an anneal on PET-MAD-S 1.6, 6 runs (100 atoms): 1,211 to 1,257 s each on 4 vCPUs (AMD EPYC).", "r²SCAN+rVV10 relaxation in VASP, 6 runs (100 atoms): 435 to 1,268 s each on 16 vCPUs (AMD EPYC, Intel Xeon).", "r²SCAN response to a field in VASP, 3 runs (100 atoms): 2,623 to 3,209 s each on 16 vCPUs (AMD EPYC, Intel Xeon).", "r²SCAN+rVV10 elastic constants in VASP, 5 runs (100 atoms): 628 to 891 s each on 16 vCPUs (AMD EPYC).", "HSE06 levels in VASP, 4 runs (100 atoms): 99 to 240 s each on 16 vCPUs (AMD EPYC, Intel Xeon).", "r²SCAN optical spectrum in VASP, 4 runs (100 atoms): 423 to 881 s each on 16 vCPUs (AMD EPYC, Intel Xeon).", "r²SCAN response to a field in VASP, with no result: 192 s on 16 vCPUs (AMD EPYC).", "r²SCAN+rVV10 force constants in VASP, 2 runs (100 atoms): 438 to 889 s each on 16 vCPUs (AMD EPYC).", "r²SCAN+rVV10 elastic constants in VASP, with no result: 1,070 s on 16 vCPUs (AMD EPYC)."]}